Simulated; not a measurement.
{"formula": "Cs2LiSrBr5", "space_group": "Cmc2_1", "property": "band gap", "method": {"name": "HSE06, without phonons or spin–orbit coupling, but for the values that name the coupling", "program": "dft", "known_error": "In our tests on ten ionic halides to which it gave 4 to 6 eV, HSE06 was 1.1 to 2.6 eV narrower than the measured band gap."}, "notes": ["The change that spin–orbit coupling makes to the gap is from HSE06 made self-consistent with it."], "values": {"band_gap_eV": 5.5, "gap_type": "direct", "valence_top_at": "Γ", "conduction_bottom_at": "Γ", "least_direct_gap_eV": 5.5, "band_gap_with_spin_orbit_eV": 5.35, "least_direct_gap_with_spin_orbit_eV": 5.35}, "structure": {"cell": {"a": 4.613, "b": 19.676, "c": 14.626}, "sites": [["Cs", "4a", 0, 0.1111, 0], ["Cs", "4a", 0, 0.1315, 0.3562], ["Li", "4a", 0, 0.4551, 0.2603], ["Sr", "4a", 0, 0.1917, 0.6641], ["Br", "4a", 0, 0.037, 0.6791], ["Br", "4a", 0, 0.2989, 0.0277], ["Br", "4a", 0, 0.3208, 0.3047], ["Br", "4a", 0, 0.3425, 0.6762], ["Br", "4a", 0, 0.5059, 0.4119]], "relaxed_in": "r²SCAN+rVV10", "starting_structure": "a calculated one from the Alexandria database"}, "ground_state": {"method": "r²SCAN+rVV10", "program": "dft", "energy_above_hull_meV_per_atom": 26, "band_gap_eV": 4.85, "magnetic_order": "none"}, "run_times": {"this_property": ["HSE06 single point with band energies (18 atoms, 10 k-points, bands at 1 k-point): 47 s on 32 vCPUs (AMD EPYC).", "r²SCAN+SOC single point with band energies (18 atoms, 10 k-points, with a search for the band edges): 12 min on 16 vCPUs (Intel Xeon).", "HSE06+SOC single point (18 atoms, 10 k-points): 6.0 min on 32 vCPUs (Intel Xeon).", "r²SCAN single point (18 atoms, 20 k-points): 23 s on 4 vCPUs (Intel Xeon).", "r²SCAN single point (18 atoms, 81 k-points): 14 s on 16 vCPUs (Intel Xeon).", "r²SCAN single point with band energies (18 atoms, 20 k-points, bands at 28 k-points): 35 s on 16 vCPUs (AMD EPYC).", "r²SCAN single point with band energies (18 atoms, 20 k-points, bands at 4 k-points): 31 s on 4 vCPUs (Intel Xeon).", "Together these used 7.2 vCPU-hours."]}}